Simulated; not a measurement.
{"formula": "Ba2ScTaS6", "space_group": "R-3m", "property": "electric field gradients and quadrupole couplings", "method": {"name": "r²SCAN", "program": "dft", "known_error": "In our tests on 74 crystals, 83 quadrupole couplings of various elements lay typically 10% from the measured ones, and within 25% four times in five, though small ones can be far off."}, "notes": ["The gradients are for atoms at rest. Vzz is the tensor's principal value of largest size. A coupling is the size of eQVzz/h, for the isotope's tabulated quadrupole moment Q (Stone, IAEA, INDC(NDS)-0833, 2021). A site's number counts its element's sites in the structure's order.", "Spin–orbit coupling is left out, which can move the gradients at and beside Ta. In our tests it moved some heavy elements' by next to nothing, and Bi's in Bi₂Se₃ by over half."], "caution": "The crystal's structure or ground state is in some doubt; see the notes after the results.", "structure": {"cell": {"a": 6.947, "c": 35.265}, "sites": [["Ba", "6c", 0, 0, 0.1275], ["Ba", "6c", 0, 0, 0.292], ["Sc", "6c", 0, 0, 0.4127], ["Ta", "3a", 0, 0, 0], ["Ta", "3b", 0, 0, 0.5], ["S", "18h", 0.1629, 0.8371, 0.0398], ["S", "18h", 0.165, 0.835, 0.4591]], "relaxed_in": "r²SCAN", "starting_structure": "a calculated one from the Alexandria database"}, "values": {"sites": {"Ba1": {"Vzz_1e21_V_per_m2": 3.41, "asymmetry": 0.0, "isotope": "137Ba", "quadrupole_coupling_size_MHz": 19.4, "highest_NQR_line_MHz": 9.72}, "Ba2": {"Vzz_1e21_V_per_m2": 2.27, "asymmetry": 0.0, "isotope": "137Ba", "quadrupole_coupling_size_MHz": 12.9, "highest_NQR_line_MHz": 6.46}, "Sc": {"Vzz_1e21_V_per_m2": -0.96, "asymmetry": 0.0, "Vzz_axis": "along c", "isotope": "45Sc", "quadrupole_coupling_size_MHz": 5.12, "highest_NQR_line_MHz": 1.1}, "Ta1": {"Vzz_1e21_V_per_m2": -0.85, "asymmetry": 0.0, "isotope": "181Ta", "quadrupole_coupling_size_MHz": 65.5, "highest_NQR_line_MHz": 14.0}, "Ta2": {"Vzz_1e21_V_per_m2": -9.47, "asymmetry": 0.0, "isotope": "181Ta", "quadrupole_coupling_size_MHz": 726, "highest_NQR_line_MHz": 156}, "S1": {"Vzz_1e21_V_per_m2": 1.43, "asymmetry": 0.17, "isotope": "33S", "quadrupole_coupling_size_MHz": 2.4, "highest_NQR_line_MHz": 1.21}, "S2": {"Vzz_1e21_V_per_m2": -1.8, "asymmetry": 0.49, "isotope": "33S", "quadrupole_coupling_size_MHz": 3.02, "highest_NQR_line_MHz": 1.57}}}, "ground_state": {"method": "r²SCAN", "program": "dft", "energy_above_hull_meV_per_atom": 39, "magnetic_order": "none"}, "notes_on_the_results": {"notes": ["The remaining notes are on the crystal's structure and ground state.", "In r²SCAN, a gap as narrow as this crystal's is often half the real one, or less."]}, "run_times": {"this_property": ["r²SCAN single point with electric field gradients (20 atoms, 108 k-points): 21 s on 4 vCPUs (AMD EPYC)."]}}